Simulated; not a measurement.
{"formula": "NaNpO4", "space_group": "Cmmm", "property": "refractive index and optical absorption", "method": {"name": "r²SCAN by independent particles, moved to HSE06's gap, without excitons, local fields, phonons or spin–orbit coupling", "program": "dft", "known_error": "In our tests on 54 crystals with direct gaps over 1.2 eV, it missed the refractive index measured below the gap by 3% on average, while Abbe numbers were about a quarter too high, and absorption near the edge was often only half the measured."}, "notes": ["The onsets share the error of HSE06's gap. In our three tests on gaps that end in an empty f level, HSE06 without spin–orbit coupling lay 0 to 1.1 eV above the measured optical gap.", "The remaining notes are on the crystal's structure and ground state.", "Where empty 5f levels set the gap, that in r²SCAN can be far narrower than a hybrid functional's, and we haven't tested it against measurement.", "With spin–orbit coupling a gap in r²SCAN is usually too narrow, so it needn't be nearer the real one than the gap without."], "caution": "Some of these results are doubtful; see the notes after them.", "values": {"refractive_index_at_long_wavelengths": 2.15, "electronic_permittivity": 4.64, "refractive_index_at_589_nm": 2.3, "refractive_index_at_589_nm_by_polarisation": {"along a": 2.14, "along b": 1.94, "along c": 2.74}, "birefringence_at_long_wavelengths": 0.614, "birefringence_at_589_nm": 0.801, "abbe_number": 8.3, "onset_of_direct_absorption_at_1_per_μm_eV": 2.9, "onset_above_band_gap_eV": 0.11, "onset_of_direct_absorption_at_10_per_μm_eV": 3.21, "direct_absorption_at_589_nm_per_μm": 0, "efficiency_of_an_ideal_solar_cell_0.5_μm_thick_by_direct_absorption_percent": 5.7}, "structure": {"cell": {"a": 6.868, "b": 7.188, "c": 3.461}, "sites": [["Na", "2a", 0, 0, 0], ["Np", "2c", 0.5, 0, 0.5], ["O", "4h", 0.2353, 0, 0.5], ["O", "4i", 0, 0.3272, 0]], "relaxed_in": "r²SCAN", "starting_structure": "a calculated one from the Alexandria database"}, "ground_state": {"method": "r²SCAN", "program": "dft", "energy_above_hull_meV_per_atom": 68, "magnetic_order": "none"}, "notes_on_the_results": {"notes": ["Every transition is moved up by 1.51 eV, which makes the least direct gap 2.79 eV, as in HSE06. That is also its band gap.", "The transition across r²SCAN's least direct gap, at Γ, is forbidden or nearly so: its Kane energy 2|p|²/m is under 0.01 eV. No transition at that point up to 3.0 eV higher has a mean Kane energy of 1 eV.", "Some polarisation reaches 1 per μm at 2.89 eV, and at 3.65 eV all of them do, a spread of 0.77 eV. By axis, it is first reached at 3.65 eV along a, 2.94 eV along b and 2.89 eV along c.", "Up to 10 eV, the mean ε₂, smoothed by 0.1 eV, has peaks of 5.8 at 3.4 eV, 6.0 at 4.6 eV, 3.7 at 6.6 eV and 3.6 at 7.9 eV.", "Sunlight (AM1.5G) offers 3.2 mA/cm² above the band gap of 2.79 eV, of which a film 500 nm thick on a mirror, with no reflection at its front, absorbs 2.5. With only the radiative loss of a perfect absorber with that gap, a film's efficiency would be 5.7%. That is as uncertain as the absorption near the edge.", "The shift exceeds the gap that it corrects, so the strength of the absorption near the edge is uncertain. With an empty 5f shell, the real absorption can begin far under HSE06's gap. UO₃'s begins about 1 eV under it (Wei et al., Chem. Sci. 16, 6744, 2025), and uranyl salts absorb from 2.5 eV (Skrodzki et al., Sci. Rep. 8, 11629, 2018), though our HSE06 gives UO₂F₂ a gap of 5.0 eV. If p, d or f levels of Np form a band edge, spin–orbit coupling mixes them, which can brighten a weak or forbidden transition, though not one that parity forbids, and can shrink the spread between polarisations. r²SCAN misplaces the f levels of Np, so the transitions from or to them are unreliable.", "Spin–orbit coupling, which is left out, narrows the least direct gap by 0.26 eV, and may move the onsets by as much. The Abbe number would be lower, with the edge so near to blue light. A solar cell's efficiency could be far from this one."]}, "run_times": {"this_property": ["HSE06 single point with band energies (6 atoms, 216 k-points, bands at 2 k-points): 22 s on 16 vCPUs (AMD EPYC).", "r²SCAN single point with independent-particle optics, 2 runs (6 atoms, 200 k-points): 11 s (1 k-point for the optics, 21 empty bands) and 2.0 min (31 empty bands, k·p interpolation between the k-points) on 4 vCPUs.", "Together these used 14 vCPU-minutes."]}}